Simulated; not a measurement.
{"formula": "Tl2UBr5Cl", "space_group": "I4mm", "property": "refractive index and optical absorption", "method": {"name": "r²SCAN+rVV10 by independent particles, moved to HSE06's gap, without excitons, local fields, phonons or spin–orbit coupling", "program": "dft", "known_error": "We have no test on magnets, and in our tests on 54 other crystals with direct gaps over 1.2 eV, it missed the refractive index measured below the gap by 3% on average."}, "notes": ["Spin–orbit coupling, which is left out, splits a partly filled f shell, and may change the gap and this spectrum markedly.", "The onsets share the error of HSE06's gap. We have no test on such magnets, and in our tests on four magnetic dioxides of actinides HSE06 missed the measured gap by 0.3 eV on average.", "The remaining notes are on the crystal's structure and ground state.", "A partly filled 5f shell has several states in r²SCAN, and a calculation can end in one that is up to 0.1 eV per atom above the lowest, with another gap and another ranking of the magnetic orders.", "The ground state's moments on uranium are the spins alone, without the orbital moments that spin–orbit coupling brings. The real moments on uranium, and their order, may be quite different, or they may vanish.", "r²SCAN puts the filled 5f levels of uranium too high and the empty ones too low, so the real gap may be much wider than r²SCAN's, as it was by 1.5 to 2 eV in our tests of three dioxides.", "r²SCAN+rVV10 can choose the wrong magnetic order, or give one to a crystal that really has none."], "caution": "Some of these results are doubtful; see the notes after them.", "structure": {"cell": {"a": 7.603, "c": 10.39}, "sites": [["Tl", "4b", 0, 0.5, 0], ["U", "2a", 0, 0, 0.2225], ["Br", "2a", 0, 0, 0.9595], ["Br", "8c", 0.2423, 0.2423, 0.7139], ["Cl", "2a", 0, 0, 0.4693]], "relaxed_in": "r²SCAN+rVV10", "starting_structure": "a calculated one from the Alexandria database"}, "values": {"refractive_index_at_long_wavelengths": 1.91, "electronic_permittivity": 3.65, "refractive_index_at_589_nm": 1.95, "birefringence_at_long_wavelengths": 0.004, "birefringence_at_589_nm": 0.005, "abbe_number": 32, "onset_of_direct_absorption_at_1_per_μm_eV": 3.12, "onset_above_band_gap_eV": 0.04, "onset_of_direct_absorption_at_10_per_μm_eV": 5.32, "direct_absorption_at_589_nm_per_μm": 0, "efficiency_of_an_ideal_solar_cell_0.5_μm_thick_by_direct_absorption_percent": 0.9}, "ground_state": {"method": "r²SCAN+rVV10", "program": "dft", "energy_above_hull_meV_per_atom": 64, "magnetic_order": "antiferromagnetic", "kind_of_order_is_decided_in_this_method": false}, "notes_on_the_results": {"notes": ["Every transition is moved up by 2.40 eV, which makes the least direct gap 3.10 eV, as in HSE06. The band gap in HSE06 is 3.08 eV, and without phonons nothing is absorbed between the two.", "The transition across r²SCAN+rVV10's least direct gap is forbidden or nearly so: its Kane energy 2|p|²/m is under 0.01 eV. No transition at that point up to 3.0 eV higher has a mean Kane energy of 1 eV.", "Some polarisation reaches 1 per μm at 3.11 eV, and each has done so by 4.12 eV. But they don't all reach it at once until 4.77 eV. By axis, it is first reached at 3.12 eV across c and 3.11 eV along c.", "Up to 10 eV, the mean ε₂, smoothed by 0.1 eV, has a peak of 7.5 at 8.4 eV.", "Sunlight (AM1.5G) offers 1.4 mA/cm² above the band gap of 3.08 eV, of which a film 500 nm thick on a mirror, with no reflection at its front, absorbs 0.4. With only the radiative loss of a perfect absorber with that gap, a film's efficiency would be 0.9%. That is as uncertain as the absorption near the edge.", "The shift exceeds the gap that it corrects, so the strength of the absorption near the edge is uncertain. Where that absorption is strong, the index is uncertain too, even at long wavelengths. In a magnet one shift for all transitions is crude, and those within an ion's own shell, which colour many such crystals, are missing. Local fields would lower the index and the absorption most for light polarised perpendicular to its layers. In our tests on four layered semiconductors, that index less the one within the layers was 0.2 to 0.6 too high, so a large birefringence may be half the real one, and a small one many times too small or of the wrong sign. With Tl and uranium, spin–orbit coupling could lower the edge by anything from almost nothing to about 1.2 eV, and no value from this spectrum is corrected for that. If p, d or f levels of Tl and uranium form a band edge, spin–orbit coupling mixes them, which can brighten a weak or forbidden transition, though not one that parity forbids, and can shrink the spread between polarisations. r²SCAN+rVV10 misplaces the f levels of uranium, so the transitions from or to them are unreliable.", "The order of its spins splits polarisations that the given structure makes alike, so the spread of the onsets is unsure, and the birefringence may owe something to that order.", "The remaining notes are on the crystal's structure and ground state.", "The crystal's relaxation moved far from the starting structure.", "The magnetic order is undecided, since the lowest states are too close to rank with confidence. The spins lie 7.5 Å or more apart and hardly couple, so they would be paramagnetic at all but the lowest temperatures.", "The gap depends on the order: in r²SCAN+rVV10 and on the same k-points, another state, with a net moment of 2.0 μB per formula unit, has a gap that is 0.09 eV narrower."]}, "run_times": {"this_property": ["HSE06 single point with band energies, 2 runs (18 atoms, 16 k-points, bands at 3 k-points, spin-polarised): 4.6 to 6.5 min each on 32 vCPUs.", "PBEsol+U single point, 2 runs (18 atoms, 4 k-points, spin-polarised): 23 to 25 s each on 4 vCPUs (Intel Xeon).", "PBEsol+U search for the lowest filling of the orbitals (18 atoms, 4 k-points, spin-polarised, light settings): 3.6 min on 4 vCPUs (Intel Xeon).", "r²SCAN+rVV10 single point with independent-particle optics, 2 runs (18 atoms, 64 k-points, spin-polarised): 76 s (1 k-point for the optics, 54 empty bands) and 26 min (127 empty bands, k·p interpolation between the k-points) on 16 vCPUs (Intel Xeon).", "Together these used 13 vCPU-hours."]}}